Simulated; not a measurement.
{"series": "A metal's adatom takes a ligand from the terrace and desorbs (the metal and its face: Ru on Ru(10-10); the element that it takes: Cl; its other ligands, which are O atoms: 2; the atoms of that element on the cell's terrace: 1)", "what_changes": "the atoms of that element that it already has", "about": "These values are gathered from the members' own records, and the series may have further members that aren't given here. A pair of members is compared in the methods that have both. The methods disagree on it if two put it in opposite orders, each by more than any stated margin, and it's otherwise too close to tell if one is within that margin. Signs are counted likewise. A percentage is null where the mean size is within the margin. Agreement between methods doesn't show that they're right.", "quantities": [{"quantity": "the barrier to the ligand's uptake, from the lowest earlier minimum, in eV", "methods_and_checks": ["Plane-wave PAW DFT on slabs in the DFT code, with no zero-point terms. A learned potential proposed the structures, r²SCAN+rVV10 converged them, and any other method is a single point on those. This sort of step hasn't been checked against measurements. In a related check of 14 measured bonds of H, O, Cl and I atoms to metals, r²SCAN+rVV10 overbound by a mean 12% (28% in the four with a halogen), where RPBE erred by 5%. The methods' agreement is therefore also counted without them. Each member's path starts from just one arrangement. So a difference of several tenths of an eV, or as much as a barrier itself, may only reflect the side from which the ligand comes, or a missed path."], "members": [{"member": "0", "note": "Its own record lists a doubt.", "r²SCAN+rVV10": 0.53, "rev-vdW-DF2": 0.53, "RPBE": 0.5}, {"member": "1", "note": "Its own record lists a doubt.", "r²SCAN+rVV10": 0.55, "rev-vdW-DF2": 0.56, "RPBE": 0.53}], "agreement": {"margin": 0.03, "rev-vdW-DF2 against r²SCAN+rVV10": {"on_each_member's_sign": {"agree": 2, "disagree": 0}, "on_each_pair's_order": {"agree": 0, "disagree": 0, "too_close_to_tell": 1}, "mean_difference": 0.005, "mean_absolute_difference_as_percent_of_the_mean_size": 0.9, "mean_absolute_difference_in_changes_between_members_as_percent_of_their_mean_size": null}, "RPBE against r²SCAN+rVV10": {"on_each_member's_sign": {"agree": 2, "disagree": 0}, "on_each_pair's_order": {"agree": 0, "disagree": 0, "too_close_to_tell": 1}, "mean_difference": -0.025, "mean_absolute_difference_as_percent_of_the_mean_size": 4.6, "mean_absolute_difference_in_changes_between_members_as_percent_of_their_mean_size": null}}}, {"quantity": "the reaction energy of the ligand's uptake, to the lowest adsorbed product found, in eV", "methods_and_checks": ["Plane-wave PAW DFT on slabs in the DFT code, with no zero-point terms. A learned potential proposed the structures, r²SCAN+rVV10 converged them, and any other method is a single point on those. This sort of step hasn't been checked against measurements. In a related check of 14 measured bonds of H, O, Cl and I atoms to metals, r²SCAN+rVV10 overbound by a mean 12% (28% in the four with a halogen), where RPBE erred by 5%. The methods' agreement is therefore also counted without them."], "members": [{"member": "0", "note": "Its own record lists a doubt.", "r²SCAN+rVV10": 0.47, "rev-vdW-DF2": 0.47, "RPBE": 0.52}, {"member": "1", "note": "Its own record lists a doubt.", "r²SCAN+rVV10": 0.28, "rev-vdW-DF2": 0.33, "RPBE": 0.51}], "agreement": {"margin": 0.03, "rev-vdW-DF2 against r²SCAN+rVV10": {"on_each_member's_sign": {"agree": 2, "disagree": 0}, "on_each_pair's_order": {"agree": 1, "disagree": 0}, "mean_difference": 0.025, "mean_absolute_difference_as_percent_of_the_mean_size": 6.7, "mean_absolute_difference_in_changes_between_members_as_percent_of_their_mean_size": 26.3}, "RPBE against r²SCAN+rVV10": {"on_each_member's_sign": {"agree": 2, "disagree": 0}, "on_each_pair's_order": {"agree": 0, "disagree": 0, "too_close_to_tell": 1}, "mean_difference": 0.14, "mean_absolute_difference_as_percent_of_the_mean_size": 37.3, "mean_absolute_difference_in_changes_between_members_as_percent_of_their_mean_size": 94.7}}}, {"quantity": "the desorption energy of the lowest adsorbed product found, in eV", "methods_and_checks": ["Plane-wave PAW DFT on slabs in the DFT code, with no zero-point terms. A learned potential proposed the structures, r²SCAN+rVV10 converged them, and any other method is a single point on those. This sort of step hasn't been checked against measurements. In a related check of 14 measured bonds of H, O, Cl and I atoms to metals, r²SCAN+rVV10 overbound by a mean 12% (28% in the four with a halogen), where RPBE erred by 5%. The methods' agreement is therefore also counted without them."], "members": [{"member": "0", "note": "Its own record lists a doubt.", "r²SCAN+rVV10": 6.74, "rev-vdW-DF2": 6.38, "RPBE": 4.68}, {"member": "1", "note": "Its own record lists a doubt.", "r²SCAN+rVV10": 7.92, "rev-vdW-DF2": 7.34, "RPBE": 5.23}], "agreement": {"margin": 0.03, "all methods but RPBE": {"on_each_member's_sign": {"agree": 2, "disagree": 0}, "on_each_pair's_order": {"agree": 1, "disagree": 0}}, "all methods": {"on_each_member's_sign": {"agree": 2, "disagree": 0}, "on_each_pair's_order": {"agree": 1, "disagree": 0}}, "rev-vdW-DF2 against r²SCAN+rVV10": {"on_each_member's_sign": {"agree": 2, "disagree": 0}, "on_each_pair's_order": {"agree": 1, "disagree": 0}, "mean_difference": -0.47, "mean_absolute_difference_as_percent_of_the_mean_size": 6.4, "mean_absolute_difference_in_changes_between_members_as_percent_of_their_mean_size": 18.6}, "RPBE against r²SCAN+rVV10": {"on_each_member's_sign": {"agree": 2, "disagree": 0}, "on_each_pair's_order": {"agree": 1, "disagree": 0}, "mean_difference": -2.38, "mean_absolute_difference_as_percent_of_the_mean_size": 32.4, "mean_absolute_difference_in_changes_between_members_as_percent_of_their_mean_size": 53.4}}}, {"quantity": "the reaction energy, to the product in the gas, in eV", "methods_and_checks": ["Plane-wave PAW DFT on slabs in the DFT code, with no zero-point terms. A learned potential proposed the structures, r²SCAN+rVV10 converged them, and any other method is a single point on those. This sort of step hasn't been checked against measurements. In a related check of 14 measured bonds of H, O, Cl and I atoms to metals, r²SCAN+rVV10 overbound by a mean 12% (28% in the four with a halogen), where RPBE erred by 5%. The methods' agreement is therefore also counted without them."], "members": [{"member": "0", "note": "Its own record lists a doubt.", "r²SCAN+rVV10": 7.2, "rev-vdW-DF2": 6.85, "RPBE": 5.2}, {"member": "1", "note": "Its own record lists a doubt.", "r²SCAN+rVV10": 8.2, "rev-vdW-DF2": 7.67, "RPBE": 5.73}], "agreement": {"margin": 0.03, "rev-vdW-DF2 against r²SCAN+rVV10": {"on_each_member's_sign": {"agree": 2, "disagree": 0}, "on_each_pair's_order": {"agree": 1, "disagree": 0}, "mean_difference": -0.44, "mean_absolute_difference_as_percent_of_the_mean_size": 5.7, "mean_absolute_difference_in_changes_between_members_as_percent_of_their_mean_size": 18.0}, "RPBE against r²SCAN+rVV10": {"on_each_member's_sign": {"agree": 2, "disagree": 0}, "on_each_pair's_order": {"agree": 1, "disagree": 0}, "mean_difference": -2.23, "mean_absolute_difference_as_percent_of_the_mean_size": 29.0, "mean_absolute_difference_in_changes_between_members_as_percent_of_their_mean_size": 47.0}}}]}